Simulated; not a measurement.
{"formula": "KMgCoCl5", "space_group": "C2/c", "property": "electric field gradients and quadrupole couplings", "method": {"name": "r²SCAN+U+rVV10 (U = 2.3 eV on Co)", "program": "dft", "known_error": "In our tests on 74 crystals, none a known magnet or with a U, 83 quadrupole couplings lay typically 10% from the measured ones, but small ones can be far off, and in four salts with nearly degenerate d orbitals Fe's Mössbauer splittings were mostly 1.6 to 3 times too large."}, "notes": ["The gradients are for atoms at rest. Vzz is the tensor's principal value of largest size. A coupling is the size of eQVzz/h, for the isotope's tabulated quadrupole moment Q (Stone, IAEA, INDC(NDS)-0833, 2021). A site's number counts its element's sites in the structure's order.", "The gradients are those of the magnetic state, whose order, uneven filling of the orbitals or slight distortion can give a site a gradient or an asymmetry that the structure's symmetry forbids. Where it makes a site's atoms differ, the largest is given. An NQR line leaves out the hyperfine field of that order, which would split it.", "The remaining notes are on the crystal's structure and ground state.", "In our tests on five chlorides and bromides, the gap in r²SCAN with a U was up to 1.5 eV too narrow.", "r²SCAN+U+rVV10 can choose the wrong magnetic order, or give one to a crystal that really has none."], "caution": "Some of these results are doubtful; see the notes after them.", "structure": {"cell": {"a": 8.444, "b": 11.301, "c": 9.017, "beta": 111.7}, "sites": [["K", "4e", 0, 0.3445, 0.25], ["Mg", "4a", 0, 0, 0], ["Co", "4e", 0, 0.6856, 0.25], ["Cl", "4e", 0, 0.0733, 0.25], ["Cl", "8f", 0.1161, 0.2019, 0.6078], ["Cl", "8f", 0.1897, 0.4298, 0.9433]], "relaxed_in": "r²SCAN+U+rVV10 (U = 2.3 eV on Co)", "starting_structure": "a calculated one from the Alexandria database"}, "values": {"sites": {"K": {"Vzz_1e21_V_per_m2": 1.99, "asymmetry": 0.19, "isotope": "39K", "quadrupole_coupling_size_MHz": 2.9, "highest_NQR_line_MHz": 1.46}, "Mg": {"Vzz_1e21_V_per_m2": -1.44, "asymmetry": 0.49, "isotope": "25Mg", "quadrupole_coupling_size_MHz": 6.91, "highest_NQR_line_MHz": 1.99}, "Co": {"Vzz_1e21_V_per_m2": -1.82, "asymmetry": 0.88, "isotope": "59Co", "quadrupole_coupling_size_MHz": 18.5, "highest_NQR_line_MHz": 3.63}, "Cl1": {"Vzz_1e21_V_per_m2": 7.9, "asymmetry": 0.44, "Vzz_axis": "along c", "isotope": "35Cl", "quadrupole_coupling_size_MHz": 15.6, "highest_NQR_line_MHz": 8.05}, "Cl2": {"Vzz_1e21_V_per_m2": 8.92, "asymmetry": 0.42, "Vzz_axis": "at 15° to its shortest bond (to Co)", "isotope": "35Cl", "quadrupole_coupling_size_MHz": 17.6, "highest_NQR_line_MHz": 9.07}, "Cl3": {"Vzz_1e21_V_per_m2": 9.49, "asymmetry": 0.27, "Vzz_axis": "towards a neighbouring Co", "isotope": "35Cl", "quadrupole_coupling_size_MHz": 18.7, "highest_NQR_line_MHz": 9.48}}}, "ground_state": {"method": "r²SCAN+U+rVV10", "program": "dft", "energy_above_hull_meV_per_atom": 37, "magnetic_order": "antiferromagnetic"}, "notes_on_the_results": {"notes": ["By Löwdin's projections, Cl1's p orbital along the axis of Vzz holds 1.87 electrons, and the two across it 1.96 each on average; Cl2's p orbital along the axis of Vzz holds 1.81 electrons, and the two across it 1.94 each on average; Cl3's p orbital along the axis of Vzz holds 1.81 electrons, and the two across it 1.95 each on average. These counts move charge from anions to cations, so they compare only between sites with like neighbours, and to about 0.03 electron. In our tests an imbalance of under 0.2 electron followed the gradient poorly.", "Where the asymmetry is near 1, Vzz's sign and axis say little.", "The remaining notes are on the crystal's structure and ground state.", "The electrons with a U may settle in several states, and this is the lowest that a search found in this cell."]}, "run_times": {"this_property": ["r²SCAN+U+rVV10 single point with electric field gradients (32 atoms, 48 k-points, spin-polarised): 72 s on 16 vCPUs (Intel Xeon).", "r²SCAN+U+rVV10 single point (32 atoms, 48 k-points, spin-polarised): 86 s on 16 vCPUs (Intel Xeon).", "Together these used 42 vCPU-minutes."]}}